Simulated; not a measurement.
{"material": "amorphous SiO₂/largely crystalline HfO₂ with an oxide layer of 75% Ga and 25% Be", "family": "dipole layers between amorphous silica and largely crystalline hafnia", "design": {"dopant": "Be", "codopant": "Ga", "share": 75}, "added_cations_1e14_per_cm2": {"Be": 1.81, "Ga": 5.44}, "method": "Learned potentials made this structure. NEP89 quenched the two films, and PET-MAD relaxed them, and then, with every mass set to 25 u, melted the middle of the stack at 5000 K, held it at 3200 K for 4.5 ps, cooled it to 1400 K in 9 ps and then to 100 K, and relaxed it. r²SCAN at 500 eV (PAW, Γ point, dipole correction) then relaxed it for up to 12 steps, towards 0.12 eV/Å. Atoms tagged 0 stayed where the potentials put them, and those tagged 2 moved as one body. The undoped stacks' and crystalline oxides' values were calculated beforehand in the DFT code, with the same PAW files. A threshold shift is the vacuum step of a blank, which is the same stack with a layer of HfO₂, less this stack's.", "check_against_measurements": "This method missed its check: for six elements, differences between mean shifts were 0.32 V off, where 0.25 was allowed and predicting no change gives 0.44. That supports a large change's direction, and not its size. The other quantities are unchecked. No measured shift was compared for Be. No measured shift was compared for Ga.", "limits": "There is no silicon channel, gate metal or fixed charge, and the layer was put at the interface by hand. The potentials have no explicit long-range electrostatics. PET-MAD's energies favour large dipoles more than r²SCAN's do, so it probably exaggerates differences between layers. The slab's free faces can set its gap. The melt's height is fixed by an assumed volume for each oxide, which the added thickness mostly repeats.", "note": "This is one small glass. Its step scatters from glass to glass by 0.6 to 1.2 V, depending on the layer, so only the mean of many is a prediction. A state's shares are as the DFT code divides it among the atoms, and another division would give other shares.", "zero_of_the_shifts": "The blank only adds HfO₂ to HfO₂, which should shift nothing, yet its vacuum step lies 0.26 ± 0.05 V from that of the stack with no layer, for an unknown cause. So the zero of these shifts is unsure by about that much, and those from the blank were mostly more negative than the measured ones.", "threshold_shift_of_all_cells_V": {"mean": 0.163, "standard_error": 0.08, "cells": 128, "mean_from_the_stack_with_no_layer": 0.428}, "r2SCAN": {"vacuum_step_hafnia_less_silica_eV": -2.757, "slab_gap_eV": 3.18, "highest_filled_state_shares": {"O": 0.94, "Si": 0.01, "Hf": 0.0, "Ga": 0.04, "Be": 0.0}, "lowest_empty_state_shares": {"O": 0.39, "Si": 0.0, "Hf": 0.61, "Ga": 0.0, "Be": 0.0}, "threshold_shift_V": 1.527, "largest_force_left_eV_per_angstrom": 0.099, "dopants": {"Be": {"effective_coordination_number": 3.24, "oxygen_bond_angstrom": 1.575, "share_of_its_oxygens_on_Si": 0.0, "share_of_its_oxygens_on_Hf": 0.8}, "Ga": {"effective_coordination_number": 3.76, "oxygen_bond_angstrom": 1.837, "share_of_its_oxygens_on_Si": 0.25, "share_of_its_oxygens_on_Hf": 0.7}}, "Si_O_Si_bridges": 44, "oxygens_on_one_Si": 8, "O_O_bonds": 0}, "structure_from_the_learned_potentials": {"cell_angstrom": [10.5, 10.5, 28.0], "elements": "O Si O O Si Si O O O O O Si O Si O Si O O Si O O O O Si Si O Si O Si O Si O O O Si Si O O Si O O O Si O Si O Si Si Si O O O Si Si O O O Si O O O O O O O Si O O O O O O O O O Hf Hf O O O O O O O O Hf O O O O O O O Hf O O O O O O Hf Hf O O O O Hf O Hf Hf O O O Hf Hf O O O O Hf O O O Hf O Hf O O O Hf Hf Hf O Hf O Hf O Hf Hf Hf Hf O O Hf O Ga O O O O Ga Ga Ga O O Ga O O Ga O Be Be O", "tags": "1000001100100110001011011011110010101011100100010011000011100010000010102122111222221221122212122111122111111221111212211121222222222211112211111111111111111111111", "positions_angstrom": [[8.448, 9.546, 9.44], [5.124, 1.172, 6.033], [5.323, 3.706, 8.371], [8.865, 1.651, 5.736], [7.66, 2.62, 6.255], [10.136, 1.412, 6.706], [7.936, 0.89, 11.881], [3.481, 0.335, 10.462], [8.237, 4.099, 6.002], [4.528, 6.225, 8.377], [0.165, 7.295, 12.404], [8.641, 9.618, 7.863], [7.549, 8.554, 5.011], [5.966, 3.217, 12.74], [4.817, 4.323, 12.303], [0.167, 6.698, 8.397], [8.772, 8.165, 7.161], [3.753, 8.69, 8.838], [2.829, 9.964, 9.216], [9.89, 0.076, 7.584], [1.009, 3.272, 9.96], [5.479, 1.703, 12.403], [0.75, 8.021, 7.601], [9.49, 7.019, 11.347], [2.149, 0.02, 11.443], [2.434, 0.303, 7.897], [6.607, 8.2, 11.091], [5.912, 7.211, 12.117], [3.399, 4.772, 11.545], [3.48, 4.562, 9.937], [5.025, 7.752, 8.422], [9.002, 6.321, 5.192], [6.223, 1.601, 9.995], [10.246, 2.674, 7.735], [8.793, 4.002, 11.436], [6.013, 2.256, 8.568], [8.228, 8.056, 11.426], [3.163, 4.462, 6.974], [10.107, 2.697, 9.33], [2.18, 3.916, 12.175], [6.073, 9.725, 11.355], [3.552, 1.296, 5.653], [1.809, 5.321, 6.671], [1.58, 1.443, 11.941], [9.44, 5.14, 6.221], [1.423, 5.681, 8.224], [2.34, 0.419, 6.287], [1.08, 2.92, 11.535], [8.935, 7.883, 5.552], [7.305, 10.165, 7.138], [1.475, 9.671, 10.154], [8.878, 5.575, 11.675], [4.047, 4.688, 8.366], [1.264, 8.144, 6.052], [5.156, 1.198, 7.671], [0.493, 4.634, 5.951], [6.186, 7.85, 9.552], [6.375, 0.802, 11.392], [8.93, 3.698, 9.853], [9.471, 5.82, 7.698], [0.996, 1.225, 5.881], [10.416, 8.448, 5.148], [10.079, 3.235, 12.174], [2.024, 6.709, 5.805], [6.22, 2.295, 5.543], [6.49, 9.203, 6.09], [7.465, 2.416, 7.859], [5.609, 8.139, 6.946], [10.2, 7.058, 9.877], [2.268, 9.375, 5.764], [9.989, 1.279, 9.99], [5.518, 10.246, 5.356], [4.329, 5.04, 22.939], [2.791, 4.725, 18.825], [6.814, 10.289, 21.171], [8.288, 3.29, 22.558], [9.256, 6.291, 18.85], [3.008, 9.813, 16.697], [10.04, 6.322, 16.966], [1.564, 3.286, 21.172], [4.331, 8.538, 22.935], [6.811, 3.291, 21.175], [9.536, 3.298, 20.971], [4.332, 1.539, 22.936], [9.728, 2.022, 14.685], [5.699, 5.04, 21.466], [4.289, 10.292, 20.978], [5.458, 5.205, 19.401], [7.472, 6.512, 17.477], [1.564, 6.786, 21.174], [1.889, 1.534, 22.986], [9.584, 1.542, 22.924], [4.323, 7.179, 17.871], [0.45, 5.037, 21.457], [0.106, 10.413, 16.822], [7.143, 8.541, 22.986], [1.888, 5.034, 22.987], [8.668, 1.315, 18.944], [7.739, 10.285, 17.312], [5.847, 2.019, 19.283], [1.852, 7.744, 13.288], [0.453, 8.536, 21.455], [4.285, 6.792, 20.98], [1.55, 7.702, 18.315], [6.42, 8.498, 19.364], [6.305, 3.251, 14.299], [8.993, 1.351, 16.554], [1.262, 8.015, 15.193], [4.047, 8.272, 16.115], [0.454, 1.536, 21.454], [7.144, 1.539, 22.985], [2.069, 1.785, 15.119], [0.764, 1.584, 19.441], [8.067, 9.831, 19.187], [1.165, 3.277, 18.7], [1.889, 8.538, 22.986], [0.736, 4.77, 15.038], [6.813, 6.789, 21.176], [1.566, 10.287, 21.169], [0.226, 8.349, 16.781], [3.663, 7.61, 14.311], [3.21, 6.262, 12.232], [9.582, 5.042, 22.931], [6.686, 4.52, 15.697], [9.584, 8.538, 22.927], [8.29, 6.788, 22.559], [4.284, 3.295, 20.981], [9.536, 6.79, 20.97], [7.142, 5.039, 22.989], [3.034, 3.285, 22.565], [8.29, 10.288, 22.556], [5.701, 1.539, 21.464], [9.539, 10.29, 20.97], [3.036, 10.286, 22.562], [9.398, 8.414, 18.777], [7.642, 2.968, 19.01], [2.892, 2.31, 17.992], [4.462, 3.437, 18.676], [3.036, 6.786, 22.565], [5.702, 8.54, 21.464], [1.925, 0.928, 16.806], [8.11, 4.846, 19.36], [0.336, 5.085, 19.366], [2.892, 6.626, 19.175], [8.493, 5.405, 15.322], [0.748, 3.024, 15.004], [0.281, 2.629, 17.019], [7.887, 2.991, 17.003], [10.104, 10.141, 12.443], [5.602, 5.918, 14.89], [9.286, 10.362, 10.82], [7.477, 9.335, 15.717], [6.064, 6.805, 18.578], [5.774, 8.893, 15.759], [2.409, 9.489, 12.646], [9.098, 0.776, 13.418], [8.058, 0.341, 14.896], [8.856, 8.161, 15.797], [4.853, 6.523, 13.35], [7.338, 3.57, 11.96], [8.446, 6.706, 16.223], [10.011, 5.359, 15.626], [5.373, 3.94, 17.098]]}, "structure_after_r2SCAN": {"cell_angstrom": [10.5, 10.5, 28.0], "elements": "O Si O O Si Si O O O O O Si O Si O Si O O Si O O O O Si Si O Si O Si O Si O O O Si Si O O Si O O O Si O Si O Si Si Si O O O Si Si O O O Si O O O O O O O Si O O O O O O O O O Hf Hf O O O O O O O O Hf O O O O O O O Hf O O O O O O Hf Hf O O O O Hf O Hf Hf O O O Hf Hf O O O O Hf O O O Hf O Hf O O O Hf Hf Hf O Hf O Hf O Hf Hf Hf Hf O O Hf O Ga O O O O Ga Ga Ga O O Ga O O Ga O Be Be O", "tags": "1000001100100110001011011011110010101011100100010011000011100010000010102122111222221221122212122111122111111221111212211121222222222211112211111111111111111111111", "positions_angstrom": [[8.449, 9.539, 9.438], [5.124, 1.172, 6.033], [5.323, 3.706, 8.371], [8.865, 1.651, 5.736], [7.66, 2.62, 6.255], [10.136, 1.412, 6.706], [8.011, 0.893, 11.783], [3.476, 0.332, 10.448], [8.237, 4.099, 6.002], [4.528, 6.225, 8.377], [0.178, 7.297, 12.416], [8.641, 9.618, 7.863], [7.549, 8.554, 5.011], [5.979, 3.183, 12.762], [4.838, 4.255, 12.259], [0.167, 6.698, 8.397], [8.772, 8.165, 7.161], [3.753, 8.69, 8.838], [2.828, 9.958, 9.204], [9.89, 0.076, 7.584], [1.01, 3.319, 9.942], [5.564, 1.647, 12.444], [0.75, 8.021, 7.601], [9.513, 7.006, 11.348], [2.144, 0.019, 11.417], [2.434, 0.303, 7.897], [6.638, 8.188, 11.075], [5.962, 7.184, 12.108], [3.426, 4.747, 11.536], [3.473, 4.552, 9.932], [5.025, 7.752, 8.422], [9.002, 6.321, 5.192], [6.21, 1.612, 10.003], [10.246, 2.674, 7.735], [8.81, 3.987, 11.451], [6.013, 2.256, 8.568], [8.254, 8.039, 11.41], [3.163, 4.462, 6.974], [10.123, 2.692, 9.326], [2.194, 3.913, 12.177], [6.121, 9.713, 11.368], [3.552, 1.296, 5.653], [1.809, 5.321, 6.671], [1.598, 1.451, 11.912], [9.44, 5.14, 6.221], [1.423, 5.681, 8.224], [2.34, 0.419, 6.287], [1.112, 2.926, 11.5], [8.935, 7.883, 5.552], [7.305, 10.165, 7.138], [1.471, 9.657, 10.143], [8.913, 5.557, 11.672], [4.047, 4.688, 8.366], [1.264, 8.144, 6.052], [5.156, 1.198, 7.671], [0.493, 4.634, 5.951], [6.191, 7.848, 9.547], [6.431, 0.788, 11.373], [8.912, 3.638, 9.878], [9.471, 5.82, 7.698], [0.996, 1.225, 5.881], [10.416, 8.448, 5.148], [10.122, 3.239, 12.173], [2.024, 6.709, 5.805], [6.22, 2.295, 5.543], [6.49, 9.203, 6.09], [7.465, 2.416, 7.859], [5.609, 8.139, 6.946], [10.224, 7.054, 9.886], [2.268, 9.375, 5.764], [10.09, 1.27, 9.982], [5.518, 10.246, 5.356], [4.141, 5.221, 22.823], [2.607, 4.908, 18.689], [6.625, 10.47, 21.055], [8.1, 3.47, 22.442], [9.077, 6.439, 18.742], [3.152, 10.171, 16.518], [9.939, 6.459, 16.875], [1.375, 3.467, 21.056], [4.143, 8.719, 22.82], [6.622, 3.471, 21.06], [9.348, 3.479, 20.855], [4.143, 1.72, 22.82], [9.785, 2.075, 14.538], [5.51, 5.221, 21.35], [4.1, 10.472, 20.863], [5.195, 5.455, 19.285], [7.362, 6.685, 17.335], [1.375, 6.967, 21.059], [1.701, 1.715, 22.87], [9.395, 1.722, 22.808], [4.209, 7.36, 17.705], [0.262, 5.217, 21.342], [0.151, 10.56, 16.669], [6.955, 8.721, 22.871], [1.7, 5.215, 22.872], [8.315, 1.509, 18.95], [7.763, 10.419, 17.172], [5.56, 2.129, 19.238], [1.863, 7.763, 13.28], [0.265, 8.716, 21.339], [4.097, 6.972, 20.864], [1.495, 7.905, 18.226], [6.29, 8.667, 19.237], [6.25, 3.253, 14.338], [9.026, 1.455, 16.366], [1.375, 8.163, 15.222], [3.966, 8.496, 15.991], [0.265, 1.716, 21.339], [6.956, 1.719, 22.87], [2.115, 2.085, 14.936], [0.525, 1.777, 19.318], [7.933, 10.015, 19.084], [0.978, 3.441, 18.557], [1.701, 8.718, 22.87], [0.657, 4.975, 14.889], [6.624, 6.97, 21.06], [1.378, 10.468, 21.054], [0.163, 8.498, 16.709], [3.704, 7.705, 14.224], [3.239, 6.241, 12.221], [9.394, 5.222, 22.816], [6.692, 4.591, 15.649], [9.395, 8.719, 22.811], [8.101, 6.968, 22.443], [4.095, 3.475, 20.865], [9.348, 6.971, 20.854], [6.953, 5.22, 22.873], [2.846, 3.466, 22.449], [8.101, 10.468, 22.44], [5.512, 1.719, 21.348], [9.351, 10.471, 20.854], [2.848, 10.466, 22.446], [9.299, 8.578, 18.692], [7.3, 3.155, 18.684], [2.759, 2.497, 17.896], [4.272, 3.596, 18.645], [2.847, 6.966, 22.449], [5.513, 8.72, 21.348], [1.926, 1.161, 16.582], [7.897, 4.977, 19.188], [0.134, 5.232, 19.248], [2.83, 6.795, 19.051], [8.418, 5.55, 15.205], [0.72, 3.229, 14.761], [0.251, 2.777, 16.831], [7.989, 3.115, 16.783], [10.168, 10.119, 12.39], [5.493, 5.874, 14.863], [9.373, 10.329, 10.754], [7.436, 9.464, 15.601], [5.938, 6.994, 18.415], [5.762, 8.926, 15.676], [2.414, 9.497, 12.628], [9.16, 0.806, 13.294], [8.071, 0.438, 14.754], [8.832, 8.295, 15.672], [4.849, 6.551, 13.316], [7.387, 3.554, 12.052], [8.381, 6.86, 16.106], [9.934, 5.515, 15.527], [5.648, 3.917, 17.3]]}, "run_times": ["melt and quench of 2 cells with the learned potential PET-MAD, 64 runs (163 atoms): 2,956 to 6,486 s each on 4 vCPUs (AMD EPYC).", "r²SCAN relaxation, 128 runs (163 atoms): 114 to 1,093 s each on 16 vCPUs (AMD EPYC, Intel Xeon).", "HSE06 single point, 4 runs (163 atoms): 380 to 1,127 s each on 16 vCPUs (AMD EPYC, Intel Xeon)."]}